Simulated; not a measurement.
{"formula": "Sr3BiAs", "space_group": "Pmmn", "property": "phonon spectrum", "method": {"name": "harmonic phonons by finite displacements in r²SCAN+rVV10", "program": "The DFT code for the forces and phonopy 4.13 for the interpolation, with our own scripts for the force constants and sums", "known_error": "In our tests of r²SCAN on insulators without moments, the highest optical frequency at Γ, without any longitudinal shift, was typically 1.3% from the measured one (91 crystals) and the entropy at 298 K 1.2% (62), with nine in ten within about 6 and 4%, but one soft polar mode was 30% too low."}, "notes": ["The force constants are from frozen waves at 8 distinct wavevectors, on a superlattice that is at least 9 Å across.", "The LO–TO splitting is from Born charges and ε∞ found by perturbation theory with r²SCAN.", "The optical frequencies at Γ are without the shift of the longitudinal modes.", "The sums over the modes are given whether or not the crystal survives to each temperature, and leave out anharmonicity and thermal expansion.", "An instability between the calculated wavevectors could be missed, as could a weak one to a uniform strain.", "The Debye temperature is that of a Debye spectrum with the same mean frequency, and can lie far from the usual one, which rests on the sound waves.", "The dispersion's lines are in the reciprocal axes of the conventional cell, and run from Γ up to the wave that doubles the primitive cell. A point with * is interpolated, which is least sure for the lowest branches, and can make a real mode imaginary. At ζ = 0 the longitudinal modes have their shift for that direction. On a superlattice under 10 Å across, a low mode with * can be off by half or more, as one was in our test of HfVGe.", "Wavevectors q are in the reciprocal axes of the conventional cell.", "The vibrations are calculated without spin–orbit coupling, which can shift them with such heavy atoms.", "The remaining notes are on the crystal's structure and ground state.", "Without spin–orbit coupling, the gap in r²SCAN+rVV10 of a compound of Pb, Bi or Po can be far wider than the real one, as it is in PbTe and Bi₂Te₃.", "With spin–orbit coupling a gap in r²SCAN+rVV10 is usually too narrow, so it needn't be nearer the real one than the gap without."], "caution": "Some of these results are doubtful; see the notes after them.", "values": {"has_imaginary_modes": null, "highest_frequency_cm-1": 184, "optical_frequencies_at_gamma_cm-1": [10, 36, 55, 55, 61, 69, 70, 76, 79, 82, 82, 83, 100, 111, 116, 125, 129, 130, 134, 138, 138, 139, 144, 146, 153, 166, 166], "highest_longitudinal_frequency_at_gamma_cm-1": 184, "frequencies_at_zone_boundary_cm-1": {"q = (0, 0, 1/2)": [16, 26, 32, 36, 40, 43, 50, 52, 65, 71, 71, 83, 83, 87, 88, 100, 107, 120, 127, 129, 129, 131, 137, 139, 141, 145, 146, 160, 167, 184], "q = (1/2, 0, 0)": [28, 28, 43, 43, 52, 52, 75, 75, 75, 75, 84, 84, 88, 88, 96, 96, 109, 109, 117, 117, 138, 138, 142, 142, 142, 142, 157, 157, 159, 159], "q = (0, 1/2, 1/2)": [29, 29, 48, 48, 52, 52, 56, 56, 57, 57, 84, 84, 98, 98, 103, 103, 113, 113, 118, 118, 132, 132, 133, 133, 135, 135, 154, 154, 174, 174], "q = (1/2, 0, 1/2)": [31, 31, 45, 45, 52, 52, 69, 69, 74, 74, 85, 85, 88, 88, 96, 96, 106, 106, 126, 126, 128, 128, 143, 143, 145, 145, 157, 157, 162, 162], "q = (0, 1/2, 0)": [37, 37, 43, 43, 43, 43, 50, 50, 66, 66, 76, 76, 100, 100, 101, 101, 111, 111, 119, 119, 132, 132, 135, 135, 143, 143, 156, 156, 169, 169], "q = (1/2, 1/2, 0)": [41, 41, 46, 46, 46, 46, 73, 73, 76, 76, 85, 85, 94, 94, 108, 108, 109, 109, 122, 122, 135, 135, 139, 139, 144, 144, 150, 150, 155, 155], "q = (1/2, 1/2, 1/2)": [42, 42, 46, 46, 50, 50, 68, 68, 80, 80, 81, 81, 92, 92, 109, 109, 111, 111, 121, 121, 137, 137, 138, 138, 145, 145, 148, 148, 155, 155]}, "dispersion_cm-1": {"(ζ, 0, 0)": {"ζ = 0": [0, 0, 0, 10, 36, 55, 55, 61, 70, 71, 76, 79, 82, 82, 83, 100, 111, 116, 125, 129, 131, 134, 138, 139, 144, 146, 153, 166, 166, 173], "ζ = 1/4*": [24, 33, 35, 42, 44, 55, 61, 62, 67, 72, 78, 81, 83, 86, 102, 102, 105, 107, 121, 124, 133, 134, 139, 143, 143, 146, 153, 160, 160, 171], "ζ = 1/2": [28, 28, 43, 43, 52, 52, 75, 75, 75, 75, 84, 84, 88, 88, 96, 96, 109, 109, 117, 117, 138, 138, 142, 142, 142, 142, 157, 157, 159, 159]}, "(0, ζ, 0)": {"ζ = 0": [0, 0, 0, 36, 41, 55, 55, 61, 69, 71, 76, 82, 82, 83, 86, 100, 111, 116, 125, 129, 130, 134, 138, 138, 139, 146, 153, 166, 166, 172], "ζ = 1/4*": [21, 22, 33, 39, 44, 51, 54, 58, 67, 69, 72, 77, 87, 92, 95, 101, 112, 117, 126, 127, 130, 131, 134, 137, 137, 148, 154, 162, 167, 171], "ζ = 1/2": [37, 37, 43, 43, 43, 43, 50, 50, 66, 66, 76, 76, 100, 100, 101, 101, 111, 111, 119, 119, 132, 132, 135, 135, 143, 143, 156, 156, 169, 169]}, "(0, 0, ζ)": {"ζ = 0": [0, 0, 0, 10, 36, 55, 55, 61, 69, 70, 79, 82, 82, 83, 85, 100, 111, 116, 125, 129, 130, 134, 138, 138, 139, 144, 146, 165, 166, 184], "ζ = 1/4*": [13, 16, 20, 28, 34, 49, 55, 57, 66, 71, 79, 82, 83, 84, 86, 100, 109, 118, 126, 129, 131, 132, 137, 139, 140, 144, 146, 163, 167, 184], "ζ = 1/2": [16, 26, 32, 36, 40, 43, 50, 52, 65, 71, 71, 83, 83, 87, 88, 100, 107, 120, 127, 129, 129, 131, 137, 139, 141, 145, 146, 160, 167, 184]}}, "density_of_states": {"bin_width_cm-1": 10, "percent_of_modes": [0, 1, 2, 6, 9, 4, 5, 8, 8, 5, 8, 6, 6, 10, 9, 7, 4, 1, 0]}, "mean_frequency_cm-1": 99, "mean_frequency_by_element_cm-1": {"Sr": 102, "Bi": 64, "As": 128}, "debye_temperature_of_the_mean_frequency_K": 191, "widest_gap_cm-1": 0, "zero_point_energy_meV_per_atom": 18.5, "vibrational_free_energy_meV_per_atom": {"50 K": 17, "100 K": 9, "200 K": -22, "298 K": -64, "600 K": -239, "1000 K": -531}, "vibrational_entropy_J_per_K_mol_atoms": {"50 K": 9.0, "100 K": 21.1, "200 K": 36.7, "298 K": 46.3, "600 K": 63.6, "1000 K": 76.3}, "isochoric_heat_capacity_J_per_K_mol_atoms": {"50 K": 13.5, "100 K": 20.7, "200 K": 23.7, "298 K": 24.4, "600 K": 24.8, "1000 K": 24.9}, "isochoric_specific_heat_at_298_K_J_per_g_K": 0.223, "mean_on_site_force_constant_N_per_m": {"Sr": 61, "Bi": 61, "As": 78}, "rms_displacement_along_one_axis_at_298_K_Å": null, "rms_displacement_along_one_axis_at_0_K_Å": null, "rms_displacement_by_axis_at_298_K_Å": null}, "structure": {"origin_choice": 2, "cell": {"a": 4.816, "b": 7.645, "c": 9.748}, "sites": [["Sr", "2a", 0.25, 0.25, 0.0714], ["Sr", "4e", 0.25, 0.012, 0.6596], ["Bi", "2b", 0.25, 0.75, 0.1524], ["As", "2a", 0.25, 0.25, 0.3938]], "relaxed_in": "r²SCAN+rVV10", "starting_structure": "a guess, made by putting other elements into another crystal's structure, and relaxing or resizing it with learned potentials"}, "ground_state": {"method": "r²SCAN+rVV10", "program": "dft", "energy_above_hull_meV_per_atom": 0, "magnetic_order": "none"}, "notes_on_the_results": {"notes": ["The zone's boundary is listed only where a wave doubles the cell. The softest mode there has 75% of its kinetic energy on Sr and 24% on Bi, and moves the atoms mostly along b. Sr moves furthest.", "The spectrum has no gap wider than 6 cm⁻¹.", "A mode at Γ or on the zone's boundary is too soft, beside the calculation's noise, to be sure of its frequency or that it's real, so the displacements are unsettled and may be far off, and the sums at 50 to 200 K are less sure than the rest.", "The remaining notes are on the crystal's structure and ground state.", "Learned potentials relaxed some other structures of this formula and put them higher, and DFT didn't calculate them, so one may still be lower."]}, "run_times": {"this_property": ["r²SCAN+rVV10 single point (10 atoms, 64 k-points): 25 s on 4 vCPUs (AMD EPYC).", "r²SCAN+rVV10 single point, 43 runs: from 11 s (10 atoms, 64 k-points) to 33 s (20 atoms, 32 k-points) on 16 vCPUs (AMD EPYC), summing to 14 min.", "r²SCAN DFPT permittivity and Born charges with their ground state (10 atoms, 60 k-points, 160-point k-mesh for the density and further k-points of its own for the field's response): 1.8 min on 16 vCPUs (AMD EPYC).", "phonopy, phonon spectrum and thermal properties from given force constants (10 atoms): 3 s on 4 vCPUs (AMD EPYC).", "phonopy, phonon density of states from given force constants (10 atoms): 2 s on 4 vCPUs (AMD EPYC).", "phonopy, phonon dispersion from given force constants (10 atoms): 2 s on 4 vCPUs (AMD EPYC).", "Together these used 4.3 vCPU-hours."]}}